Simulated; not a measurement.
{"material": "amorphous Sb₃₃As₁₇Se₅₀", "nominal_atomic_percent": {"As": 17.0, "Sb": 33.0, "Se": 50.0}, "how_its_cells_were_made": "A learned potential (a NEP) cooled 6 melts of about 100 atoms (starting temperature 1200 K) at 0.7 K/ps, under 0.3 GPa, and another, PET-MAD, annealed them. VASP, in r²SCAN+rVV10 without spin, then relaxed each glass's atoms and volume at 0 K. The melts were cooled under a load, which was chosen to bring six trial glasses near their measured densities. So fast a quench leaves more disorder than a real glass has, and the composition may really crystallise or unmix.", "cell": "Number 1 of 6. One cell's values scatter about the glass's.", "atoms_in_the_cell": {"As": 17, "Sb": 33, "Se": 50}, "structure": {"method": "A learned potential's quench, last relaxed in r²SCAN+rVV10 by our DFT code.", "cubic_cell_side_angstrom": 14.407, "positions_angstrom": {"As": [[5.42, 0.3, 13.75], [0.76, 5.35, 3.19], [10.67, 1.38, 11.21], [7.85, 5.0, 2.48], [0.75, 0.21, 9.98], [7.66, 7.19, 1.3], [5.4, 7.03, 0.31], [2.21, 0.81, 7.99], [10.84, 11.76, 13.72], [0.89, 7.05, 6.15], [3.53, 2.15, 2.35], [5.23, 5.4, 5.76], [0.72, 9.16, 7.44], [5.64, 4.51, 3.45], [9.58, 0.46, 9.22], [12.95, 4.81, 2.06], [4.2, 6.11, 2.22]], "Sb": [[10.94, 6.87, 9.53], [3.33, 8.31, 3.98], [8.86, 9.24, 12.03], [0.41, 5.46, 11.95], [0.82, 3.61, 5.17], [5.32, 10.68, 13.5], [10.18, 12.22, 9.28], [13.35, 1.61, 4.31], [6.44, 5.05, 13.21], [7.97, 12.65, 1.2], [5.33, 2.9, 6.75], [12.17, 3.25, 9.8], [7.2, 1.54, 10.09], [13.1, 11.19, 12.27], [1.79, 0.25, 1.63], [3.33, 2.84, 11.09], [10.53, 1.46, 6.85], [13.36, 12.4, 6.76], [9.84, 1.72, 1.65], [12.68, 1.15, 13.93], [7.77, 5.71, 6.49], [12.57, 7.9, 14.22], [2.87, 8.78, 10.85], [6.53, 0.8, 3.67], [10.34, 8.28, 4.9], [8.0, 11.16, 5.82], [2.0, 10.85, 1.68], [0.33, 5.38, 8.16], [2.24, 12.99, 11.69], [2.31, 4.34, 1.25], [6.12, 14.19, 7.48], [7.18, 8.01, 8.18], [4.17, 10.43, 7.62]], "Se": [[5.21, 13.47, 5.16], [5.87, 9.44, 5.82], [0.72, 7.01, 13.96], [9.07, 11.97, 12.03], [12.44, 13.06, 10.19], [2.14, 10.43, 5.89], [1.1, 14.11, 4.4], [9.33, 9.31, 7.32], [11.9, 7.01, 2.2], [11.63, 3.78, 3.75], [0.07, 2.17, 1.17], [4.38, 10.3, 2.73], [13.76, 12.49, 4.17], [11.72, 14.3, 1.59], [13.13, 1.32, 7.03], [7.14, 12.03, 8.43], [9.97, 9.58, 14.4], [0.14, 13.1, 13.35], [1.68, 10.98, 9.96], [6.62, 3.75, 8.87], [10.77, 12.73, 6.6], [3.66, 7.99, 8.44], [2.99, 2.26, 4.69], [8.65, 13.67, 3.52], [13.45, 10.2, 0.54], [3.96, 13.89, 8.93], [8.64, 6.44, 13.62], [5.31, 13.28, 1.32], [11.2, 9.07, 10.9], [9.65, 10.35, 3.67], [5.4, 9.53, 11.16], [13.05, 6.22, 6.37], [7.67, 2.35, 5.41], [3.07, 0.93, 13.6], [2.83, 3.09, 8.46], [3.09, 5.33, 11.73], [5.58, 12.92, 12.13], [7.03, 3.44, 0.72], [10.4, 3.83, 8.04], [8.56, 0.26, 14.17], [2.77, 10.3, 13.62], [8.73, 2.79, 11.73], [12.94, 9.81, 6.72], [1.15, 8.61, 2.6], [10.99, 3.19, 14.23], [8.01, 7.25, 4.43], [0.78, 2.22, 11.26], [0.02, 7.25, 10.05], [11.53, 5.2, 11.46], [8.46, 6.64, 10.12]]}}, "density": {"method": "The volume that VASP's r²SCAN+rVV10 gave after the learned potential's quench.", "known_error": "It was about 4% under the measured density in 32 chalcogenide glasses and films.", "g_per_cm3": 5.13}, "thermal_conductivity": {"method": "Calculated by the harmonic theory of Allen and Feldman, in r²SCAN+rVV10 without spin, by our plane-wave PAW DFT code. That relaxed the cell's atoms again at its volume, to 0.003 eV/Å, and found its force constants by perturbation theory, at 300 eV and Γ. They were interpolated to 4×4×4 wavevectors, with the long-ranged forces of the Born charges. A mode's diffusivity sums its couplings to the others by the heat flux, and we gave that sum's delta function a Gaussian's standard deviation of 0.35 meV, which is four spacings of the lower half of the modes. The modes have Bose–Einstein statistics, and the structure is frozen at every temperature. Anharmonicity, the long free paths of sound waves, any electrons' heat and a film's interfaces are left out.", "known_error": "It usually reads low, and it failed its check on changes. For about 35 chalcogenide glasses and films at room temperature, it gave a median of about 0.75 of the measured value, and 0.6 to 1.15 for eight in ten. Most bulk selenides read about 0.7, as did Ge₂Sb₂Te₅, the best-measured film, while one laboratory's films and two Te-rich glasses mostly read high. It followed the changes among bulk Ge–Ga–Se glasses, but among like tellurides it did worse than assuming none. Other temperatures are unchecked, and many such glasses soften or crystallise below 600 K.", "at_300_k_w_per_m_k": 0.159, "along_x_y_and_z_at_300_k_w_per_m_k": [0.158, 0.171, 0.148], "by_temperature_w_per_m_k": {"100 K": 0.144, "150 K": 0.152, "200 K": 0.156, "250 K": 0.158, "300 K": 0.159, "400 K": 0.16, "500 K": 0.16, "600 K": 0.161}}, "dielectric_response": {"method": "Perturbation theory in r²SCAN+rVV10 by our DFT code, on one shifted k-point, with the ions' part from the harmonic modes at Γ. One soft mode can dominate that part in a cell.", "known_error": "These weren't checked against measurements, and defect levels in a quenched cell's gap can inflate them. In 99 chalcogenide cells the electronic constant was a median 6% above that of a method in VASP, and the static one 9%. In this cell, the program warned that the k-points may be too few for this response.", "electronic_dielectric_constant": 11.1, "static_dielectric_constant": 26.8, "mean_born_charges_e": {"As": 0.48, "Sb": 2.84, "Se": -2.04}}, "run_times": ["r²SCAN+rVV10 relaxation, perturbation theory with a field and Allen–Feldman sums in our DFT code (100 atoms): 1,086 s on 16 vCPUs (AMD EPYC)."]}